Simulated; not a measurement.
{"step": "As–As + H₂ → As–H + H–As", "site": "one of the stack's own As–As bonds", "place": "1.0 Å into the GaAs from interface 1, the upper As-terminated (001) face of GaAs under Al₂O₃", "stack": "Al₂O₃ on As-terminated GaAs(001)", "series": ["the reactions of one bond (at As97–As100, one of the stack's own As–As bonds) in a stack of Al₂O₃ on As-terminated GaAs(001), by the reagent"], "model": "The clean cell has 242 atoms and is 11.3 × 11.3 Å in the plane. It repeats 19 Å of GaAs and 12 Å of amorphous Al₂O₃, with no vacuum. The cell is a periodic stack of 19 Å of GaAs(001), at its own r²SCAN lattice in the plane, and 12 Å of amorphous Al₂O₃, of about 3.1 g/cm³. The channel's two faces have 12 As–Al and 4 As–H bonds, and 4 As–As between their own atoms. The film has just enough oxygen to close every shell. The learned potentials NEP89 and PET-MAD melted the film and cooled it over about 110 ps, with restraints that kept the faces' chosen bonds, the layers and a small dipole, and kept it from crystallising. It was chosen from several such quenches for a clean gap and a weak field in the channel, in r²SCAN. r²SCAN made and undid 24 defects in it, to let it settle, and relaxed its atoms and its period. A real interface has many local structures, and this is only one model. Its faces' As was allowed to bond to the film's metal but not to O, which sets a large dipole. Eight As atoms there are threefold. In HSE06 the film's bands, and probably its defects' levels with them, lie 1.0 eV lower against the channel than on a cation-terminated (001) face, and the barrier for electrons is 0.4 eV in place of 1.4. Measured barriers are nearer the latter.", "method": "Plane-wave PAW DFT in our DFT code, with waves that fade out about a cutoff of 510 eV and end at 561, the one k-point (¼, ¼, ¼) and 0.01 eV of Gaussian smearing. A model of springs sketched routes for this step, with its possible partners and the sides from which they meet. PET-MAD and another learned potential followed those, and proposed 3 routes. The meta-GGA r²SCAN took a single point at each one's top, and relaxed the ends of each, with all atoms free in a fixed lattice. It ran a climbing-image nudged elastic band of five inner images on 3 of them, and the one with about the lowest top is given, with a preference for the named bonds and for low ends. The screened hybrid HSE06 then relaxed that route's ends and band again. The values in the double range-separated hybrid HISS are single points on HSE06's structures. The values in r²SCAN+rVV10 and the GGA RPBE are single points on r²SCAN's structures. The periodic images of each stage's fitted dipole are removed by this study's own model of layered dielectrics. Every functional's start, top and end were solved with a search for lower electronic states. This is one step at one site of one model, and another mechanism can be lower. The energies have no vibrations, tunnelling or temperature.", "known_errors": "Against 10 measured activation energies of H₂'s reaction with dangling bonds and of the H's loss, with zero-point terms, HSE06 was 0.35 eV off on average (16% of their size). That missed our marks, but beat predicting no change between like cases. The others' mean misses were: HISS 0.36 eV (17%), r²SCAN 0.39 eV (18%). At the Si and Ge of a channel, its barriers counted from H₂ in the gas were on average 0.33 eV too low (21%), and its energies to free an H atom 0.48 eV too high (18%). Some of the measured barriers count from H₂ dissolved in the oxide, which could move that first error by 0.1 eV (6%) either way. Those are all in Si, SiGe, SiC or SiO₂, and no other material's, passivant's or step's energy was checked. In 162 cases drawn at random, a wider search from another seed found a top over 0.1 eV lower in r²SCAN for 11, by up to 1.05 eV (65% of its barrier). In 124 cases, VASP's r²SCAN barrier on the same structures differed by 0.01 eV on average (0.9%).", "conventions": "The reaction energy is the end's less the start's. Each is this route's own local minimum, with the reactants or the products side by side, and their lowest form can lie well under it. Atoms keep their numbers in the clean stack, but for added ones and the site's own H, which follow those, and z runs across the layers. Each near atom is given in one periodic image, so a bond may cross the cell's edge. An IAO charge is an atom's charge in our DFT code's intrinsic atomic orbitals.", "bonds_in_HSE06": {"broken": ["As97–As100", "H243–H244"], "formed": ["As97–H243", "As100–H244"]}, "barrier_eV": {"HSE06": 1.5, "HISS": 1.58, "r²SCAN": 1.39, "r²SCAN+rVV10": 1.38, "RPBE": 1.33}, "reverse_barrier_eV": {"HSE06": 1.01, "HISS": 1.14, "r²SCAN": 0.94, "r²SCAN+rVV10": 0.91, "RPBE": 0.79}, "reaction_energy_eV": {"HSE06": 0.48, "HISS": 0.45, "r²SCAN": 0.45, "r²SCAN+rVV10": 0.47, "RPBE": 0.54}, "eV over the neutral site alone and H₂ in the gas": {"start": {"HSE06": 0.14, "HISS": 0.08, "r²SCAN": 0.09, "r²SCAN+rVV10": -0.01, "RPBE": 0.45}, "top": {"HSE06": 1.63, "HISS": 1.67, "r²SCAN": 1.48, "r²SCAN+rVV10": 1.38, "RPBE": 1.78}, "end": {"HSE06": 0.62, "HISS": 0.53, "r²SCAN": 0.54, "r²SCAN+rVV10": 0.46, "RPBE": 0.99}}, "agreement_of_the_functionals": {"spread_of_the_barrier": "0.25 eV, or 17% of HSE06's barrier", "all_give_the_reaction_energy_one_sign": true}, "paths": {"HSE06": {"distance_along_it_angstrom": [0.0, 0.45, 2.18, 3.82, 6.17, 7.88, 9.32], "uncorrected_energy_eV": [0.0, 0.03, 0.88, 0.85, 1.17, 1.5, 0.48], "lengths_angstrom": {"As97–As100": [2.54, 2.54, 3.92, 5.34, 5.52, 4.89, 4.23], "As97–H243": [2.96, 2.76, 3.72, 3.78, 2.61, 1.91, 1.51], "As100–H244": [3.37, 3.29, 3.35, 3.2, 2.77, 2.15, 1.5], "H243–H244": [0.76, 0.76, 0.76, 0.76, 0.75, 0.83, 1.48]}}, "r²SCAN": {"distance_along_it_angstrom": [0.0, 1.08, 2.69, 4.24, 6.2, 7.17, 8.6], "uncorrected_energy_eV": [0.0, 0.0, 0.86, 0.95, 1.22, 1.39, 0.45], "lengths_angstrom": {"As97–As100": [2.57, 2.57, 4.44, 5.34, 5.6, 4.97, 4.25], "As97–H243": [2.98, 3.3, 3.84, 3.2, 2.33, 1.95, 1.52], "As100–H244": [3.37, 2.68, 2.8, 2.92, 2.67, 2.21, 1.51], "H243–H244": [0.76, 0.76, 0.76, 0.75, 0.75, 0.82, 1.38]}}}, "hydrogen's_vibrations_in_r²SCAN": {"moving_atoms_with_all_others_held": ["H243", "H244"], "harmonic_modes_per_cm": {"start": [276, 387, 452, 597, 851, 4092], "top": [273, 390, 735, 749, 880, 2838], "end": [443, 514, 560, 583, 2078, 2196], "H₂ in the gas": [4437]}, "note": "The top's unstable mode needs atoms that are held here, so it isn't among these, and the top's zero-point term keeps a mode too many.", "zero_point_energy_to_add_eV": {"barrier": {"H": -0.049, "D": -0.035}, "top_over_H₂_in_the_gas": {"H": 0.09, "D": 0.06}, "reverse_barrier": {"H": -0.032, "D": -0.022}, "reaction_energy": {"H": -0.017, "D": -0.012}}}, "rates": {"about": "Estimates as (kT/h) exp(−barrier/kT), with any zero-point term above, and with no entropy or tunnelling. They are for atoms that already lie as at that end, so the supply of a reactant isn't in them. A barrier under 0.15 eV has none, nor has a path with no top between its ends, or an end that is held or that lies over a dip. The isotope ratio is from the harmonic partition functions of the modes above. An error of 0.1 eV is a factor of 18 at 125 °C, and of 6 at 400 °C.", "forward at 125 °C": {"log10_per_second": {"HSE06": -5.4, "HISS": -6.5, "r²SCAN": -4.1, "r²SCAN+rVV10": -3.9, "RPBE": -3.3}, "spread_in_decades": 3.2, "rate_over_that_with_D_for_every_moving_H": 1.7}, "forward at 400 °C": {"log10_per_second": {"HSE06": 2.3, "HISS": 1.7, "r²SCAN": 3.1, "r²SCAN+rVV10": 3.2, "RPBE": 3.6}, "spread_in_decades": 1.9, "rate_over_that_with_D_for_every_moving_H": 1.4}, "reverse at 125 °C": {"log10_per_second": {"HSE06": 0.5, "HISS": -1.1, "r²SCAN": 1.4, "r²SCAN+rVV10": 1.8, "RPBE": 3.3}, "spread_in_decades": 4.4, "rate_over_that_with_D_for_every_moving_H": 1.2}, "reverse at 400 °C": {"log10_per_second": {"HSE06": 5.8, "HISS": 4.9, "r²SCAN": 6.3, "r²SCAN+rVV10": 6.6, "RPBE": 7.5}, "spread_in_decades": 2.6, "rate_over_that_with_D_for_every_moving_H": 1.1}}, "electrons_in_HSE06": {"gap of GaAs, eV": 1.25, "start": {"iao_charges": {"H243": 0.03, "H244": 0.07, "As97": -0.11, "As100": -0.13}}, "top": {"iao_charges": {"H243": -0.07, "H244": 0.06, "As97": -0.04, "As100": -0.36}, "localised orbitals over the valence edge of GaAs": [{"eV": -0.25, "spin": "both", "filling": 1.0, "largest_shares": {"As100": 0.2, "As102": 0.05, "H244": 0.04, "H243": 0.03}}, {"eV": 1.32, "spin": "both", "filling": 0.0, "largest_shares": {"As97": 0.23, "As102": 0.1, "Al213": 0.09, "H244": 0.06}}]}, "end": {"iao_charges": {"H243": -0.03, "H244": 0.03, "As97": -0.12, "As100": -0.14}}}, "ends_in_HSE06": {"start": [{"atom": "H243", "bonds_angstrom": {"H244": 0.763}}, {"atom": "H244", "bonds_angstrom": {"H243": 0.763}}, {"atom": "As97", "bonds_angstrom": {"Ga89": 2.497, "Ga90": 2.53, "As100": 2.54}, "bond_angles_degrees": [100.8, 100.9, 102.6]}, {"atom": "As100", "bonds_angstrom": {"Al242": 2.418, "Ga93": 2.503, "As97": 2.54, "Ga92": 2.546}, "bond_angles_degrees": [92.5, 108.2, 108.3, 110.9, 111.3, 124.6]}], "end": [{"atom": "H243", "bonds_angstrom": {"As97": 1.513}}, {"atom": "H244", "bonds_angstrom": {"As100": 1.504}}, {"atom": "As97", "bonds_angstrom": {"H243": 1.513, "Ga89": 2.463, "Ga90": 2.507}, "bond_angles_degrees": [88.1, 91.5, 103.0]}, {"atom": "As100", "bonds_angstrom": {"H244": 1.504, "Al242": 2.44, "Ga93": 2.478, "Ga92": 2.494}, "bond_angles_degrees": [86.0, 86.9, 91.8, 111.0, 117.6, 131.1]}]}, "near_atoms_in_HSE06_angstrom": {"start": {"H244": [-2.12, -2.06, 0.87], "H243": [-1.4, -1.82, 0.88], "As100": [0.78, -0.74, -0.23], "Al242": [1.28, -0.7, 2.14], "As97": [-1.06, 1.0, 0.02], "O155": [-0.37, -0.64, 2.83], "Ga93": [2.74, 0.19, -1.46], "Ga92": [-0.07, -2.78, -1.49], "As82": [1.33, 1.57, -2.89], "Ga89": [-2.83, 0.03, -1.45], "Ga90": [-0.13, 2.88, -1.39], "As83": [-1.56, -1.46, -2.9], "Al127": [-1.47, 0.94, 3.07], "O188": [2.36, 0.66, 2.74], "O183": [-0.23, 2.36, 2.92], "Al206": [-1.79, -1.89, 2.99], "Ga74": [-0.1, 0.05, -4.23], "O193": [-2.9, -0.31, 3.03], "O189": [2.09, -2.24, 2.64], "O238": [-0.74, -3.49, 2.89], "As104": [-4.73, -0.78, -0.21], "Al140": [-4.29, -1.12, 2.07], "O176": [-2.69, 2.33, 3.26], "H105": [-1.42, -4.61, 1.02], "As99": [-0.98, -4.89, -0.39], "O133": [-3.45, -2.63, 2.63], "As87": [4.1, -1.42, -2.75], "As102": [-4.14, 3.97, 0.14]}, "top, those over 0.1 Å from the start": {"H244": [0.0, 0.0, 0.0], "H243": [-0.62, 0.55, 0.08], "As100": [1.53, -1.49, -0.12], "Al242": [1.35, -0.8, 2.14], "As97": [-2.0, 1.87, 0.09], "O155": [-0.39, -0.66, 2.69], "As82": [1.2, 1.57, -2.71], "Ga89": [-3.03, 0.23, -1.47], "Ga90": [-0.33, 3.06, -1.39], "As83": [-1.59, -1.32, -2.75], "O189": [2.18, -2.28, 2.85], "H105": [-1.58, -4.57, 1.01], "As99": [-1.05, -4.82, -0.39], "O133": [-3.37, -2.66, 2.58], "As102": [-4.05, 3.9, -0.07]}, "end, those over 0.1 Å from the start": {"H244": [0.28, -0.34, -0.53], "H243": [-0.57, 0.56, 0.29], "As100": [1.34, -1.35, -0.22], "As97": [-1.71, 1.55, 0.17], "O155": [-0.4, -0.62, 2.68], "Ga93": [2.9, 0.09, -1.49], "Ga92": [-0.06, -2.96, -1.51], "As82": [1.29, 1.49, -2.73], "Ga89": [-2.91, 0.09, -1.41], "Ga90": [-0.24, 2.93, -1.33], "As83": [-1.53, -1.44, -2.77], "O189": [2.14, -2.25, 2.78], "As87": [4.2, -1.46, -2.84]}}, "other_routes_in_r²SCAN": ["Its top lies 0.00 eV over the given one's, and in it As97–As102 also breaks and As97–As100 doesn't change as named.", "Its top lies 0.00 eV over the given one's."], "run_times": ["r²SCAN relaxation in our DFT code (242 atoms): 146 s on 16 vCPUs (AMD EPYC).", "r²SCAN single point with a search for lower states in our DFT code, 5 runs (242 to 244 atoms): 100 to 467 s each on 32 vCPUs (AMD EPYC, AMD EPYC 9755, Intel Xeon).", "sketches of the reaction's routes from a model of springs: 5 s on 2 vCPUs (AMD EPYC).", "searches for saddles and their ends with a learned potential, and not DFT (244 atoms): 50 s on one shared H100.", "r²SCAN single point in our DFT code, 3 runs (244 atoms): 63 to 100 s each on 16 vCPUs (AMD EPYC, AMD EPYC 9R45, Intel Xeon 6975P-C).", "r²SCAN relaxation of a reaction's end in our DFT code, 6 runs (244 atoms): 144 to 535 s each on 16 vCPUs (AMD EPYC 9755, Intel Xeon, Intel Xeon 6975P-C).", "search of the reaction's routes with the learned potential PET-MAD (244 atoms): 852 s on 16 vCPUs (AMD EPYC).", "r²SCAN elastic band in our DFT code, 3 runs (244 atoms): 602 to 2,061 s each on 32 vCPUs (AMD EPYC, Intel Xeon).", "HSE06 relaxation in our DFT code (242 atoms): 32 s on one H200.", "HSE06 single point with a search for lower states in our DFT code (242 atoms): 48 s on one H200.", "HSE06 relaxation of a reaction's end in our DFT code, 2 runs (244 atoms): 295 to 583 s each on 32 vCPUs (AMD EPYC, AMD EPYC 9755).", "HSE06 elastic band in our DFT code (244 atoms): 5,243 s on 60 vCPUs (AMD EPYC).", "HSE06 single point with a search for lower states in our DFT code, 4 runs (244 atoms): 47 to 66 s each on one H100.", "HISS single point with a search for lower states in our DFT code, 4 runs (244 atoms): 61 to 86 s each on one H100.", "HISS single point with a search for lower states in our DFT code (242 atoms): 74 s on one H200.", "RPBE single point with a search for lower states in our DFT code, 5 runs (242 to 244 atoms): 105 to 233 s each on 32 vCPUs (AMD EPYC, AMD EPYC 9755, Intel Xeon).", "r²SCAN+rVV10 single point with a search for lower states in our DFT code, 5 runs (242 to 244 atoms): 126 to 231 s each on 32 vCPUs (AMD EPYC, Intel Xeon).", "r²SCAN displacements of hydrogen in our DFT code, 3 runs (244 atoms): 786 to 1,183 s each on 16 vCPUs (Intel Xeon, Intel Xeon 6975P-C, Intel Xeon Platinum 8488C)."]}